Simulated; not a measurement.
{"formula": "Sr3Rh2O9", "space_group": "R-3c", "property": "band gap", "method": {"name": "HSE06, without phonons or spin–orbit coupling", "program": "dft", "known_error": "In our one test on a magnet of a 4d or 5d metal HSE06's gap was about 2 eV wider than the measured one, and in 44 magnetic insulators of 3d metals it missed by 0.7 eV on average."}, "notes": ["HSE06's band edges were sought on its k-mesh, at points where the ground state's bands lie at or near their edges, and where its own levels pointed to a narrower gap. So a place that symmetry doesn't fix is usually taken from those bands, and is only rough.", "Coordinates of k are in the reciprocal axes of the conventional cell.", "The remaining notes are on the crystal's structure and ground state.", "r²SCAN can choose the wrong magnetic order, or give one to a crystal that really has none."], "caution": "The crystal's structure or ground state is in some doubt; see the notes after the results.", "values": {"band_gap_eV": 2.08, "gap_type": "indirect, but nearly direct", "valence_top_at": "Γ", "conduction_bottom_at": "near k = (0, 0.31, 0.52)", "least_direct_gap_eV": 2.1, "least_direct_gap_at": "Γ"}, "structure": {"cell": {"a": 9.603, "c": 13.412}, "sites": [["Sr", "18e", 0.332, 0, 0.25], ["Rh", "12c", 0, 0, 0.1468], ["O", "18e", 0.8442, 0, 0.25], ["O", "36f", 0.0011, 0.1695, 0.4167]], "relaxed_in": "r²SCAN", "starting_structure": "a calculated one from the Alexandria database"}, "ground_state": {"method": "r²SCAN", "program": "dft", "energy_above_hull_meV_per_atom": 17, "band_gap_eV": 0.97, "magnetic_order": "antiferromagnetic"}, "notes_on_the_results": {"notes": ["The remaining notes are on the crystal's structure and ground state.", "The ground state leaves out spin–orbit coupling, which is strong on Rh, and can change or remove the moments, and with them the order and any gap."]}, "run_times": {"this_property": ["HSE06 single point with band energies (28 atoms, 3×3×3 k-mesh, bands at 6 k-points, spin-polarised): 4.9 min on 16 vCPUs (Intel Xeon)."]}}